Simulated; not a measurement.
{"formula": "Ni7Rh", "space_group": "Fm-3m", "property": "plasma frequency and Fermi velocity", "method": {"name": "r²SCAN", "program": "The DFT code and BoltzTraP2 26.3.1", "known_error": "In our tests on 28 metals, its plasma frequencies missed the measured ones by 13% in the median and were mostly too high, most of all in the magnets Fe and FeSn, at 1.7 and 2.6 times the measured."}, "notes": ["BoltzTraP2 interpolated the bands from 1240 irreducible k-points. The sums over the Fermi surface are at 300 K, without spin–orbit coupling. The plasma frequency is Drude's, unscreened. All electrons are taken to have one mean free path λ, which isn't calculated. Correlations that make electrons heavier are left out.", "These are the figures of the magnetic order that is given, and can change much with that order.", "The remaining notes are on the crystal's structure and ground state.", "r²SCAN can give a metal moments that are too large, or that the real one lacks, and can choose the wrong order."], "structure": {"cell": {"a": 7.075}, "sites": [["Ni", "4a", 0, 0, 0], ["Ni", "24d", 0, 0.25, 0.25], ["Rh", "4b", 0.5, 0.5, 0.5]], "relaxed_in": "r²SCAN", "starting_structure": "a calculated one from the Alexandria database"}, "values": {"plasma_frequency_eV": 6.17, "rms_fermi_velocity_1e5_m_per_s": 3.74, "resistivity_times_mean_free_path_1e-16_ohm_m2": 5.87, "spin_polarisation_of_current_percent": 18}, "ground_state": {"method": "r²SCAN", "program": "dft", "energy_above_hull_meV_per_atom": 14, "magnetic_order": "ferromagnetic"}, "notes_on_the_results": {"notes": ["The mean plasma frequency is 4.73 eV for the majority spin and 3.96 eV for the minority spin, which add in squares. In these sums the two spins have 0.15 and 1.00 states per eV and atom, with root-mean-square velocities of 7.84 and 2.57 × 10⁵ m/s. With one relaxation time, the current's spin polarisation is 18%, in favour of the majority spin."]}, "run_times": {"this_property": ["r²SCAN single point with band energies, 2 runs (8 atoms, 1,024 k-points, spin-polarised): 13 s (bands at 35 k-points) and 21 s (bands at 84 k-points) on 4 vCPUs (AMD EPYC).", "r²SCAN single point with band energies, 10 runs (8 atoms, 1,024 k-points, spin-polarised): from 12 s (bands at 195 k-points) to 20 s (bands at 413 k-points) on 16 vCPUs (AMD EPYC), summing to 2.7 min.", "BoltzTraP2, band interpolation and Boltzmann transport, 5 runs (8 atoms, 26 bands): from 43 s (84 irreducible k-points) to 77 s (1,240 irreducible k-points) on 4 vCPUs (AMD EPYC), summing to 4.4 min.", "Together these used 63 vCPU-minutes."]}}